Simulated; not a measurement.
{"formula": "Li2Mn3O7", "space_group": "P-1", "property": "relaxed structure and formation energy", "method": {"name": "r²SCAN+U (U = 1.7 eV on Mn)", "program": "dft", "known_error": "On oxides and halides with a U in our tests, it missed measured formation enthalpies by 0.03 eV per atom and volumes by 1% on average. Its competing phases and elements may have used any of our builds. Put on one zero, their energies agreed within 0.13 meV per atom in nine of ten, but about one magnetic run in fifty ended in another state."}, "notes": ["A learned potential took the relaxation's first steps, and DFT finished it. No distortion of lower symmetry was looked for, except any that an order of spins or orbitals brings, so the crystal may be unstable against one.", "The hull is built from a list of measured and predicted phases of these elements, in the same method. Most of those were relaxed by a learned potential and then loosely by DFT, which in a few left the potential's cell as it was.", "The energies of the metals with a U, and of O₂, F₂ and Cl₂, each have a shift that is fitted to measured formation enthalpies.", "A label such as Li1 counts that element's sites, in the structure's order.", "The formation energy is relative to bcc Li, Mn's fitted energy and O₂'s fitted energy.", "Our list of phases has no other structure of this formula, so none was compared.", "The relaxed crystal is itself among the listed phases, one from the Materials Project.", "In our tests on oxides, the gap in r²SCAN with a U missed measured ones by 0.5 eV on average, and was about as often too wide as too narrow.", "r²SCAN+U can choose the wrong magnetic order, or give one to a crystal that really has none."], "caution": "Some of these results are doubtful; see the notes after them.", "structure": {"cell": {"a": 5.913, "b": 6.406, "c": 7.513, "alpha": 104.05, "beta": 111.72, "gamma": 104.92}, "sites": [["Li", "2i", 0.2216, 0.2224, 0.0687], ["Li", "2i", 0.2194, 0.3475, 0.5323], ["Mn", "2i", 0.1423, 0.6421, 0.2218], ["Mn", "2i", 0.2828, 0.7765, 0.9219], ["Mn", "2i", 0.4197, 0.9208, 0.641], ["O", "2i", 0.0764, 0.3604, 0.2566], ["O", "2i", 0.0831, 0.7884, 0.4308], ["O", "2i", 0.2107, 0.9122, 0.1433], ["O", "2i", 0.2147, 0.5072, 0.9907], ["O", "2i", 0.3483, 0.0528, 0.8619], ["O", "2i", 0.3967, 0.6747, 0.7301], ["O", "2i", 0.4963, 0.2034, 0.5746]], "relaxed_in": "r²SCAN+U (U = 1.7 eV on Mn)", "before_relaxation": {"source": "a calculated one from the Materials Project", "space_group": "P-1", "cell": {"a": 5.903, "b": 6.368, "c": 7.488, "alpha": 103.98, "beta": 111.78, "gamma": 104.87}, "sites": [["Li", "2i", 0.2214, 0.2218, 0.0672], ["Li", "2i", 0.2207, 0.3457, 0.5328], ["Mn", "2i", 0.1419, 0.6427, 0.222], ["Mn", "2i", 0.2821, 0.7762, 0.9214], ["Mn", "2i", 0.4193, 0.921, 0.6411], ["O", "2i", 0.0765, 0.36, 0.2575], ["O", "2i", 0.0824, 0.7898, 0.431], ["O", "2i", 0.2101, 0.9135, 0.1431], ["O", "2i", 0.2151, 0.5066, 0.991], ["O", "2i", 0.3483, 0.0543, 0.8617], ["O", "2i", 0.3958, 0.6733, 0.7297], ["O", "2i", 0.4967, 0.2044, 0.5747]]}}, "values": {"formation_energy_eV_per_atom": -2.023, "energy_above_hull_meV_per_atom": 18, "band_gap_eV": 2.08, "gap_is_direct": false, "least_direct_gap_eV": 2.1, "density_g_per_cm3": 4.08, "volume_Å3_per_atom": 9.86, "magnetic_order": "ferromagnetic", "kind_of_order_is_decided_in_this_method": false, "net_moment_μB_per_formula_unit": 9.0, "dimensions_of_bonding": 3, "is_polar": false, "nearest_neighbours_Å": {"Mn–O": 1.82, "Li–O": 1.93}, "neighbours": {"Li1": "6 O at 2.01 to 2.24 Å [LiO₆ octahedron, uneven bonds, angles 77 to 102°]", "Li2": "4 O at 1.93 to 2.04 Å [LiO₄ tetrahedron, angles 106 to 119°]", "Mn1, Mn2 and Mn3": "6 O at 1.82 to 1.99 Å [MnO₆ octahedron, angles 82 to 99°]", "O1 and O6": "2 Mn at 1.85 to 1.86 Å and 2 Li at 1.96 to 2.05 Å", "O2": "2 Mn at 1.82 Å and 1 Li at 1.93 Å", "O3": "3 Mn (1 at 1.93, 1 at 1.95 and 1 at 1.97 Å) and 2 Li at 2.18 and 2.24 Å", "O4, O5 and O7": "3 Mn at 1.91 to 1.99 Å and 1 Li at 2.04 to 2.15 Å"}, "shortest_distances_of_other_pairs_Å": {"Mn–Mn": 2.78, "Li–Mn": 2.88, "Li–Li": 2.96}, "lowest_mixture_of_other_formulas": [{"formula": "Li4Mn5O12", "space_group": "C2/c", "share_of_atoms": 0.875, "formation_energy_eV_per_atom": -2.07, "structure_is_from": "the Materials Project"}, {"formula": "MnO2", "space_group": "P4_2/mnm", "share_of_atoms": 0.125, "formation_energy_eV_per_atom": -1.836, "structure_is_from": "the Materials Project"}], "energy_above_that_mixture_meV_per_atom": 18}, "notes_on_the_results": {"notes": ["Through its 6 O, Li1 shares edges with 1 Li and 6 Mn, and corners with 2 Li (Li–O–Li 115 to 116°) and 4 Mn. Through its 4 O, Li2 shares corners with 2 Li (Li–O–Li 115 to 116°) and 9 Mn. Through its 6 O, Mn1 shares edges with 2 Li and 5 Mn, and corners with 4 Li. Through its 6 O, Mn2 shares edges with 3 Li and 5 Mn, and corners with 3 Li. Through its 6 O, Mn3 shares edges with 1 Li and 5 Mn, and corners with 6 Li.", "The magnetic order is undecided, since the lowest states are too close to rank with confidence.", "The gap depends on the order: in r²SCAN+U and on the same k-points, another state, with opposed spins and no net moment, has a gap that is 0.21 eV wider.", "Occupations of the d shells' natural orbitals, out of 1 for each spin, with U = 1.7 eV on Mn: Mn1, majority 0.99 × 3, 0.51, 0.48 and minority 0.33, 0.32, 0.15, 0.11 × 2; Mn2, majority 0.99 × 3, 0.51, 0.49 and minority 0.33, 0.32, 0.15, 0.11 × 2; Mn3, majority 0.99 × 3, 0.51, 0.48 and minority 0.33, 0.32, 0.15, 0.11, 0.10.", "The band gap is indirect, from the zone-boundary point k = (0.5, 0, −0.5) to a point near k = (0.08, −0.16, 0.4). Both edges of the gap belong to the majority spin. The least direct gap within one spin lies at a point near k = (−0.48, 0.04, 0.35). Here k is in the reciprocal axes of the conventional cell."]}, "run_times": {"relaxation_and_ground_state": ["The learned potential PET-OMat, first guess at the structure, which DFT may not use (24 atoms): 11 s on 4 vCPUs (Intel Xeon).", "r²SCAN+U single point, 4 runs (24 atoms): from 20 s (45 k-points, spin-polarised) to 2.5 min (175 k-points, spin-polarised) on 4 vCPUs, summing to 4.8 min.", "r²SCAN+U single point, 50 runs (spin-polarised): from 8 s (24 atoms, 45 k-points, light settings) to 85 s (48 atoms, 120 k-points) on 16 vCPUs, summing to 15 min.", "r²SCAN+U relaxation (24 atoms, 45 k-points, spin-polarised, 6 steps): 4 s on one H100 GPU.", "r²SCAN+U relaxation, 2 runs (spin-polarised, 5 steps): 30 s (48 atoms, 24 k-points) and 97 s (96 atoms, 12 k-points) on 16 vCPUs (Intel Xeon).", "r²SCAN+U single point with band energies, 3 runs (24 atoms, 240 k-points, spin-polarised): from 29 s (bands at 70 k-points) to 88 s (bands at 183 k-points) on 16 vCPUs, summing to 2.8 min.", "Together these used 5.8 vCPU-hours and 4 s of an H100."]}}